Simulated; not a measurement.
{"formula": "HfNb5", "space_group": "Cmmm", "property": "orbital make-up of the electronic states", "method": {"name": "r²SCAN, with Löwdin's projections of the states", "program": "our DFT code", "known_error": "In our tests on 61 crystals, our DFT code and VASP agreed within 0.05 eV on a centre and 1 point on a share nine times in ten, but another choice of orbitals often changes a share by 10 to 60% of itself, and typically moves a centre by 0.1 eV, or by 0.3 for an early metal's d and 0.7 for a metal's p."}, "notes": ["Our DFT code projects the states on free atoms' orbitals, made orthogonal by Löwdin's method, and our own script averages over energy, so counts and shares are approximate.", "A shell's centre is the mean energy of the middle 80% of its filled states, over all its element's atoms, and its marks are the means around their 10% and 90% points. Its count includes its share of the bonds, so a formally empty shell has one too.", "Energies are from the Fermi level, and states are counted down to −17 eV. A shell may have gaps between its marks, so its centre is a mean and needn't be a level. Weight in a distant band can pull a mark far out, and the centre too.", "Densities of states are of both spins, and are converged to about 5%, except beside narrow peaks and in dips. Those at the Fermi level are averaged over about 0.1 eV, so beside a steep edge they take in its tail.", "The rest of the states lies in shells that aren't named, such as most elements' outer s, or in no orbital, as between the atoms. Most metals' empty p shells aren't projected on, so their neighbours' counts and shares take in part of that weight.", "These states are calculated without spin–orbit coupling, which would split Hf 5d."], "structure": {"cell": {"a": 4.699, "b": 10.027, "c": 4.745}, "sites": [["Hf", "2a", 0, 0, 0], ["Nb", "2c", 0.5, 0, 0.5], ["Nb", "4i", 0, 0.3256, 0], ["Nb", "4j", 0, 0.1723, 0.5]], "relaxed_in": "r²SCAN", "starting_structure": "a calculated one from the Alexandria database"}, "values": {"filled_shells": {"Hf 5d": {"electrons_per_atom": 3.0, "centre_eV": -1.63, "lower_mark_eV": -3.2, "upper_mark_eV": -0.2}, "Nb 4d": {"electrons_per_atom": 4.3, "centre_eV": -1.6, "lower_mark_eV": -3.2, "upper_mark_eV": -0.3}}, "states_at_the_fermi_level_per_eV_per_atom": 1.5, "mean_states_per_eV_per_atom_in_ranges_from_the_fermi_level": {"−1.5 to 0 eV": 1.57, "−0.3 to 0 eV": 1.64, "0 to 0.3 eV": 1.31, "0 to 1.5 eV": 0.72}, "shares_at_the_fermi_level_percent": {"Nb 4d": 71, "Hf 5d": 14, "the rest": 15}, "states_at_the_fermi_level_per_eV_per_atom_of_its_element": {"Hf 5d": 1.24, "Nb 4d": 1.28}}, "ground_state": {"method": "r²SCAN", "program": "our DFT code", "energy_above_hull_meV_per_atom": 43, "magnetic_order": "none"}, "notes_on_the_results": {"notes": ["Within 1.5 eV of the Fermi level the density of states, per eV and atom and averaged over about 0.1 eV, is highest (2.24) at −1.40 eV. It stays above half of that from −1.63 to +0.28 eV, which reaches beyond those 1.5 eV. Within 1.5 eV of the Fermi level it is lowest (0.35) at +1.20 eV."]}, "run_times": {"this_property": ["Our DFT code, r²SCAN single point with density of states (6 atoms, 8×8×8 k-mesh, 3,584-point k-mesh for the density of states): 26 s on 16 vCPUs (Intel Xeon)."]}}